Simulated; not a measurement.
{"formula": "Rh2Pt3Sn", "space_group": "Fddd", "property": "Bader charges", "method": {"name": "r²SCAN, with Bader's analysis of the density", "program": "our DFT code", "known_error": "In our tests on over 100 crystals, our DFT code's and VASP's mean charges of an element differed by 0.01 e in the median, and by about 0.3 e at most, in perchlorates, where our DFT code's match a calculation with all the electrons."}, "notes": ["A Bader charge is not an oxidation state: in a salt it's usually smaller, and in an alloy it also counts how the atoms share the space.", "Our own script averages the atoms' charges, and gives any maximum of the density on a bond between two like atoms of a non-metal or metalloid to those atoms.", "Electrons between the atoms, as in an electride, count as an atom's unless the density has a maximum there.", "The values leave out spin–orbit coupling.", "The remaining notes are on the crystal's structure and ground state.", "The magnetic orders were compared without spin–orbit coupling, which is strong on Rh, and can change which is lowest.", "r²SCAN can give a metal moments that are too large, or that the real one lacks, and can choose the wrong order."], "structure": {"origin_choice": 2, "cell": {"a": 5.639, "b": 7.809, "c": 16.876}, "sites": [["Rh", "16g", 0.125, 0.125, 0.4557], ["Pt", "8a", 0.125, 0.125, 0.125], ["Pt", "16g", 0.125, 0.125, 0.2893], ["Sn", "8b", 0.125, 0.125, 0.625]], "relaxed_in": "r²SCAN", "starting_structure": "a calculated one from the Alexandria database"}, "values": {"mean_charges_e": {"Rh": -0.05, "Pt": -0.32, "Sn": 1.05}, "mean_basin_volumes_Å3": {"Rh": 14.8, "Pt": 16.5, "Sn": 13.9}}, "ground_state": {"method": "r²SCAN", "program": "our DFT code", "energy_above_hull_meV_per_atom": 66, "magnetic_order": "ferromagnetic"}, "run_times": {"this_property": ["Our DFT code, r²SCAN single point with Bader charges (12 atoms, 495 k-points, spin-polarised): 2.6 min on 16 vCPUs (Intel Xeon)."]}}